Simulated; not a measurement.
{"formula": "CrPdAu6", "space_group": "P4/mmm", "property": "relaxed structure and formation energy", "method": {"name": "r²SCAN", "program": "dft", "known_error": "On magnetic metals in our tests, it missed measured formation enthalpies by 0.08 eV per atom and volumes by 2% on average. Its competing phases and elements may have used any of our builds. Put on one zero, their energies agreed within 0.13 meV per atom in nine of ten, but about one magnetic run in fifty ended in another state."}, "notes": ["A learned potential took the relaxation's first steps, and DFT finished it. No distortion of lower symmetry was looked for, except any that an order of spins or orbitals brings, so the crystal may be unstable against one.", "The values with spin–orbit coupling rest on a further run, with no atom moved and the spins started along c. All the others leave it out.", "The hull is built from a list of measured and predicted phases of these elements, in the same method. Most of those were relaxed by a learned potential and then loosely by DFT, which in a few left the potential's cell as it was.", "In our tests the cohesive energies of 22 transition metals missed by 0.4 eV per atom on average, and a compound carries its elements' errors in proportion.", "The states at the Fermi level are averaged over about 0.1 eV.", "A label such as Au1 counts that element's sites, in the structure's order.", "The formation energy is relative to antiferromagnetic bcc Cr, fcc Pd (ferromagnetic in r²SCAN, unlike the real metal; the moments lower that metal by about 10 meV per Pd atom) and fcc Au.", "Our list of phases has no other structure of this formula, so none was compared.", "r²SCAN puts the magnetic metals Cr, Fe and Co too low in energy beside many of their compounds, so one that has been made can seem unstable, most of all where that element is among its competing phases. In our tests, the formation energies of CoSb, Co₂P, Zr₂Co, HfCo₂, FeGe, FeSi and Cr₃Si lay about 0.1 to 0.2 eV per atom above measured ones, but those of Pt's alloys with Cr or Fe (CrPt₃, FePt, FePt₃ and Fe₃Pt) lay about as far below.", "r²SCAN can give a metal moments that are too large, or that the real one lacks, and can choose the wrong order."], "structure": {"cell": {"a": 4.082, "c": 8.143}, "sites": [["Cr", "1a", 0, 0, 0], ["Pd", "1b", 0, 0, 0.5], ["Au", "1c", 0.5, 0.5, 0], ["Au", "1d", 0.5, 0.5, 0.5], ["Au", "4i", 0, 0.5, 0.2496]], "relaxed_in": "r²SCAN", "before_relaxation": {"source": "a calculated one from the Alexandria database", "space_group": "P4/mmm", "cell": {"a": 4.092, "c": 8.29}, "sites": [["Cr", "1a", 0, 0, 0], ["Pd", "1b", 0, 0, 0.5], ["Au", "1c", 0.5, 0.5, 0], ["Au", "1d", 0.5, 0.5, 0.5], ["Au", "4i", 0, 0.5, 0.2485]]}}, "values": {"formation_energy_eV_per_atom": -0.078, "energy_above_hull_meV_per_atom": 14, "cohesive_energy_eV_per_atom": 3.59, "band_gap_eV": 0.0, "states_at_fermi_level_per_eV_per_atom": 0.33, "unenhanced_sommerfeld_coefficient_mJ_per_K2_per_mol_of_atoms": 0.77, "density_g_per_cm3": 16.4, "volume_Å3_per_atom": 16.96, "magnetic_order": "antiferromagnetic", "kind_of_order_is_decided_in_this_method": true, "net_moment_μB_per_formula_unit": 0.0, "formation_energy_with_spin_orbit_eV_per_atom": -0.086, "band_gap_with_spin_orbit_eV": 0.0, "states_at_fermi_level_with_spin_orbit_per_eV_per_atom": 0.35, "dimensions_of_bonding": 3, "is_polar": false, "nearest_neighbours_Å": {"Au–Au": 2.88, "Cr–Au": 2.88, "Pd–Au": 2.88}, "neighbours": {"Cr": "12 Au (8 at 2.88 and 4 at 2.89 Å) [cuboctahedron]", "Pd": "12 Au (8 at 2.88 and 4 at 2.89 Å) [cuboctahedron]", "Au1": "8 Au at 2.88 Å and 4 Cr at 2.89 Å [cuboctahedron]", "Au2": "8 Au at 2.88 Å and 4 Pd at 2.89 Å [cuboctahedron]", "Au3": "2 Cr at 2.88 Å, 8 Au (4 at 2.88 and 4 at 2.89 Å) and 2 Pd at 2.88 Å [cuboctahedron]"}, "lowest_mixture_of_other_formulas": [{"formula": "CrAu4", "space_group": "I4/m", "share_of_atoms": 0.486, "formation_energy_eV_per_atom": -0.08, "structure_is_from": "the Materials Project"}, {"formula": "Pd3Au8", "space_group": "C2/m", "share_of_atoms": 0.458, "formation_energy_eV_per_atom": -0.099, "structure_is_from": "Alexandria"}, {"formula": "CrAu", "space_group": "P4/mmm", "share_of_atoms": 0.056, "formation_energy_eV_per_atom": -0.147, "structure_is_by_analogy": true}], "energy_above_that_mixture_meV_per_atom": 14}, "run_times": {"relaxation_and_ground_state": ["The learned potential PET-OMat, first guess at the structure, which DFT may not use (8 atoms): 7 s on 4 vCPUs (AMD EPYC).", "r²SCAN single point, 7 runs (8 atoms, spin-polarised): from 11 s (64 k-points) to 33 s (800 k-points) on 4 vCPUs (AMD EPYC), summing to 2.6 min.", "r²SCAN single point, 7 runs (spin-polarised): from 10 s (16 atoms, 200 k-points, light settings) to 34 s (32 atoms, 98 k-points, light settings) on 16 vCPUs (AMD EPYC), summing to 2.2 min.", "r²SCAN relaxation, 2 runs (spin-polarised): 13 s (8 atoms, 294 k-points, 5 steps) and 54 s (16 atoms, 400 k-points, 6 steps) on 16 vCPUs (AMD EPYC).", "r²SCAN single point with band energies (16 atoms, 400 k-points, bands at 87 k-points, spin-polarised): 45 s on 16 vCPUs (AMD EPYC).", "r²SCAN single point with density of states (16 atoms, 75 k-points, 600-point k-mesh for the density of states, spin-polarised): 20 s on 16 vCPUs (AMD EPYC).", "r²SCAN+SOC single point with density of states (16 atoms, 75 k-points, 600-point k-mesh for the density of states): 68 s on 16 vCPUs (AMD EPYC).", "Together these used 1.7 vCPU-hours."]}}